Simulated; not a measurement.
{"formula": "Sr6Y2Ga4O15", "space_group": "C2", "property": "point defect", "of": {"defect": "Mn on Ga's site", "site": ["Ga", "4c", 0.0124, 0.51, 0.2348]}, "method": {"name": "HSE06 supercell at one k-point, with the atoms held where r²SCAN left them after a search in PBEsol, and corrected for its size", "program": "VASP 6.6.1, with our DFT code for the band gap and the permittivities, and pydefect 0.10.1 for the correction", "known_error": "Twelve levels of V to Ni in five semiconductors, none an oxide or halide, lay 0.2 eV too near the valence band on average and up to 0.75."}, "notes": ["The remaining notes are on the crystal's structure and ground state.", "The gap in r²SCAN is typically 20 to 30% too narrow, by our tests."], "caution": "Some of these results are doubtful; see the notes after them.", "structure": {"cell": {"a": 17.705, "b": 5.808, "c": 7.825, "beta": 90.61}, "sites": [["Sr", "2a", 0, 0, 0], ["Sr", "2b", 0, 0.9406, 0.5], ["Sr", "4c", 0.1581, 0.5839, 0.97], ["Sr", "4c", 0.1764, 0.562, 0.503], ["Y", "4c", 0.1569, 0.0553, 0.2458], ["Ga", "4c", 0.0124, 0.51, 0.2348], ["Ga", "4c", 0.1898, 0.0695, 0.7585], ["O", "2a", 0, 0.5402, 0], ["O", "4c", 0.0404, 0.2116, 0.2696], ["O", "4c", 0.0738, 0.6372, 0.6862], ["O", "4c", 0.0919, 0.718, 0.2659], ["O", "4c", 0.1356, 0.0378, 0.9558], ["O", "4c", 0.1631, 0.0563, 0.5302], ["O", "4c", 0.2331, 0.3515, 0.2222], ["O", "4c", 0.2378, 0.3517, 0.7705]], "relaxed_in": "r²SCAN", "starting_structure": "a guess, made by putting other elements into another crystal's structure, and relaxing or resizing it with learned potentials"}, "values": {"stable_charges": null, "transition_levels": null}, "ground_state": {"method": "r²SCAN", "program": "our DFT code", "energy_above_hull_meV_per_atom": 0, "magnetic_order": "none"}, "notes_on_the_results": {"notes": ["Charges from +4 to −4 were calculated, in a supercell of 81 atoms whose images lie 9.7 Å apart. There, at one mean-value k-point, away from Γ, VASP relaxed 56 defect structures with PBEsol, and then, with r²SCAN, the best at each charge that the defect held. A relaxation stops, often at its first step in the second functional, once it is predicted to gain under 4 meV more in the first or 8 meV in the second, and that gain is counted. One that runs out of steps may have up to 50 meV left. The size correction (after Kumagai and Oba) uses a static permittivity of 14 to 26 by axis. Of two sites it is on the one that is lowest at a charge of +4, by 0.50 eV in PBEsol. Its other charges were started only there, and on another site its levels may differ.", "VASP then ran HSE06 on ten of the defect's structures and on the perfect cell, with the atoms held. Those are the states that were stable in r²SCAN or might become so, with any other spin that lay lowest in PBEsol but that neither of the two could hold, and the hybrid hasn't tested any other charge. The valence-band top is the perfect cell's highest level, moved by r²SCAN's step from its k-point to the true top, and the gap of 5.2 eV is HSE06's by our DFT code.", "Its levels in HSE06 aren't settled, since not every run finished soundly.", "Counting from the valence-band top, the study from r²SCAN's energies, in the same gap, has (+3/+2) at 0.41 eV; (+2/+1) at 2.30 eV; (+1/0) at 2.60 eV; (0/−1) at 3.41 eV; (−1/−3) at 4.56 eV; (−3/−4) at 5.10 eV. Not all of that study's levels are settled.", "These further numbers aren't settled. By HSE06's own states, at +2, +1, 0, −1, −2, −3 and −4, (+2/+1) lies 1.83 eV above the valence-band top, (+1/0) lies 2.11 eV above the valence-band top, (0/−1) lies 2.04 eV below the conduction-band bottom and (−1/−3) lies 0.59 eV below the conduction-band bottom."]}, "run_times": {"this_property": ["Our DFT code, r²SCAN single point (27 atoms, 24 k-points): 29 s on 4 vCPUs (AMD EPYC).", "Our DFT code, HSE06 single point with band energies (27 atoms, 15 k-points, bands at 2 k-points): 1.8 min on 16 vCPUs (AMD EPYC).", "Our DFT code, r²SCAN single point with band energies (27 atoms, 50 k-points, bands at 4 k-points): 13 s on 16 vCPUs (AMD EPYC).", "Our DFT code, r²SCAN DFPT Γ-point phonons, permittivity and Born charges with their ground state (27 atoms, 24 k-points, further k-points of its own for the field's response): 2.1 min on 16 vCPUs (AMD EPYC).", "pydefect, finite-size charge corrections, 63 runs: 1 to 3 s each on 4 vCPUs, summing to 2.5 min.", "Its runs, timed or not, include those on the perfect crystal, and the semilocal search for the defect's structures."]}}